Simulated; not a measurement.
{"formula": "SrGaSn", "space_group": "P-6m2", "property": "electric field gradients and quadrupole couplings", "method": {"name": "r²SCAN", "program": "dft", "known_error": "In our tests on 74 crystals, 83 quadrupole couplings of various elements lay typically 10% from the measured ones, and within 25% four times in five, though small ones can be far off."}, "notes": ["The gradients are for atoms at rest. Vzz is the tensor's principal value of largest size. A coupling is the size of eQVzz/h, for the isotope's tabulated quadrupole moment Q (Stone, IAEA, INDC(NDS)-0833, 2021).", "Spin–orbit coupling is left out, which can move the gradients at and beside Sn. In our tests it moved some heavy elements' by next to nothing, and Bi's in Bi₂Se₃ by over half."], "caution": "Some of these results are doubtful; see the notes after them.", "values": {"sites": {"Sr": {"Vzz_1e21_V_per_m2": 1.82, "asymmetry": 0.0, "isotope": "87Sr", "quadrupole_coupling_size_MHz": 13.4, "highest_NQR_line_MHz": 2.23}, "Ga": {"Vzz_1e21_V_per_m2": -1.0, "asymmetry": 0.0, "Vzz_axis": "along c", "isotope": "69Ga", "quadrupole_coupling_size_MHz": 4.13, "highest_NQR_line_MHz": 2.07}, "Sn": {"Vzz_1e21_V_per_m2": -10.3, "asymmetry": 0.0}}}, "structure": {"cell": {"a": 4.554, "c": 4.785}, "sites": [["Sr", "1a", 0, 0, 0], ["Ga", "1d", "1/3", "2/3", 0.5], ["Sn", "1f", "2/3", "1/3", 0.5]], "relaxed_in": "r²SCAN", "starting_structure": "a guess, made by putting other elements into another crystal's structure, and relaxing or resizing it with learned potentials"}, "ground_state": {"method": "r²SCAN", "program": "dft", "energy_above_hull_meV_per_atom": 63, "magnetic_order": "none"}, "notes_on_the_results": {"notes": ["By Löwdin's projections, Ga's p orbital along the axis of Vzz holds 0.89 electrons, and the two across it 0.73 each on average. These counts move charge from anions to cations, so they compare only between sites with like neighbours, and to about 0.03 electron. In our tests an imbalance of under 0.2 electron followed the gradient poorly.", "At Sr and Sn, a coarser mesh of k-points may change the gradient by up to a quarter, or by 0.04 × 10²¹ V/m² where it is small.", "The remaining notes are on the crystal's structure and ground state.", "The crystal lies 63 meV per atom above another structure of this formula, a measured one (COD 1539879) in space group P6_3/mmc."]}, "run_times": {"this_property": ["r²SCAN single point with electric field gradients (3 atoms, 14,375 k-points): 8 s on 16 vCPUs (AMD EPYC).", "r²SCAN single point with electric field gradients (3 atoms, 5,508 k-points): 40 s on 4 vCPUs (Intel Xeon).", "r²SCAN single point (3 atoms, 3,150 k-points): 41 s on 4 vCPUs (Intel Xeon).", "Together these used 7.5 vCPU-minutes."]}}